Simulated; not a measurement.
{"formula": "Na2PbNpI8", "space_group": "P2/m", "property": "relaxed structure and formation energy", "method": {"name": "r²SCAN+U (U = 1 eV on Np)", "program": "dft", "known_error": "On 18 oxides and halides of Np and Pu in our tests, each left out of the fit of its elements' energies, it missed measured formation enthalpies by 0.04 eV per atom on average, but, partly against estimated enthalpies, it put some halides 0.05 to 0.27 too low."}, "notes": ["A learned potential took the relaxation's first steps, and DFT finished it. No distortion of lower symmetry was looked for, except any that an order of spins or orbitals brings, so the crystal may be unstable against one.", "The values with spin–orbit coupling rest on a further run, with no atom moved and the spins started along c. All the others leave it out. Without spin–orbit coupling, the formation energy of a compound of Pb or Bi is probably too low.", "The hull is built from a list of measured and predicted phases of these elements, in the same method. Most of those were relaxed by a learned potential and then loosely by DFT, which in a few left the potential's cell as it was.", "The energies of the metals with a U, and of O₂, F₂ and Cl₂, each have a shift that is fitted to measured formation enthalpies.", "In our tests on halides, partly against estimated enthalpies, the method favoured trivalent Np too much, by up to 0.25 eV per atom, which bears on the energy above the hull.", "A label such as I1 counts that element's sites, in the structure's order.", "The formation energy is relative to bcc Na, fcc Pb, Np's fitted energy and solid I₂.", "Our list of phases has no other structure of this formula, so none was compared.", "The moments on neptunium are the spins alone, without the orbital moment, which opposes the spin and is usually as large or larger. The real moments on neptunium, and their order, may be quite different, or they may vanish.", "Neptunium has no stable isotope, so this crystal is radioactive.", "Its gap is called direct or indirect in the zone of the magnetic cell, which is twice as large as the crystal's primitive cell and folds its bands.", "The formation energy isn't corrected for spin–orbit coupling.", "In our tests on NpO₂ and PuO₂, the gap in r²SCAN+U was 0.9 to 1.4 eV too narrow (against the measured gaps in McCleskey et al., J. Appl. Phys. 113, 013515, 2013).", "r²SCAN+U can choose the wrong magnetic order, or give one to a crystal that really has none."], "caution": "Some of these results are doubtful; see the notes after them.", "values": {"formation_energy_eV_per_atom": -1.116, "energy_above_hull_meV_per_atom": 55, "band_gap_eV": 0.62, "gap_is_direct": false, "least_direct_gap_eV": 0.68, "density_g_per_cm3": 4.82, "volume_Å3_per_atom": 43.23, "magnetic_order": "antiferromagnetic", "kind_of_order_is_decided_in_this_method": false, "net_moment_μB_per_formula_unit": 0.0, "band_gap_with_spin_orbit_eV": 0.58, "dimensions_of_bonding": 3, "is_polar": false, "nearest_neighbours_Å": {"Np–I": 3.01, "Na–I": 3.07, "Pb–I": 3.15}, "neighbours": {"Na": "6 I (2 at 3.07, 2 at 3.27 and 2 at 3.37 Å) [NaI₆ octahedron, angles 85 to 95°]", "Pb": "6 I (2 at 3.15 and 4 at 3.29 Å) [PbI₆ octahedron, angles 80 to 100°]", "Np": "6 I (2 at 3.01 and 4 at 3.02 Å) [NpI₆ octahedron]", "I1": "2 Na at 3.07 Å and 1 Pb at 3.15 Å", "I2": "1 Np at 3.01 Å and 2 Na at 3.27 Å", "I3": "1 Np at 3.02 Å, 1 Pb at 3.29 Å and 1 Na at 3.37 Å"}, "lowest_mixture_of_other_formulas": [{"formula": "NaI", "space_group": "Fm-3m", "share_of_atoms": 0.333, "formation_energy_eV_per_atom": -1.484, "structure_is_from": "the Materials Project"}, {"formula": "NpI3", "space_group": "Cmcm", "share_of_atoms": 0.333, "formation_energy_eV_per_atom": -1.453, "structure_is_from": "the Materials Project"}, {"formula": "PbI2", "space_group": "P-3m1", "share_of_atoms": 0.25, "formation_energy_eV_per_atom": -0.768}, {"formula": "I2", "share_of_atoms": 0.083}], "energy_above_that_mixture_meV_per_atom": 55}, "structure": {"cell": {"a": 7.223, "b": 9.348, "c": 7.692, "beta": 92.76}, "sites": [["Na", "2i", 0, 0.2419, 0], ["Pb", "1g", 0.5, 0, 0.5], ["Np", "1h", 0.5, 0.5, 0.5], ["I", "2m", 0.2406, 0, 0.1592], ["I", "2n", 0.2516, 0.5, 0.1747], ["I", "4o", 0.2644, 0.2692, 0.6524]], "relaxed_in": "r²SCAN+U (U = 1 eV on Np)", "before_relaxation": {"source": "a calculated one from the Alexandria database", "space_group": "P2/m", "cell": {"a": 7.357, "b": 9.416, "c": 7.782, "beta": 93.91}, "sites": [["Na", "2i", 0, 0.2415, 0], ["Pb", "1g", 0.5, 0, 0.5], ["Np", "1h", 0.5, 0.5, 0.5], ["I", "2m", 0.2401, 0, 0.1584], ["I", "2n", 0.2498, 0.5, 0.1771], ["I", "4o", 0.2718, 0.2705, 0.6497]]}}, "notes_on_the_results": {"notes": ["Through its 6 I, Na shares edges with 2 Na, and corners with 4 Pb and 4 Np. Through its 6 I, Pb shares edges with 2 Np, and corners with 8 Na. Through its 6 I, Np shares edges with 2 Pb, and corners with 8 Na.", "The magnetic order is undecided, since the lowest states are too close to rank with confidence. The spins lie 7.2 Å or more apart and hardly couple, so they would be paramagnetic at all but the lowest temperatures.", "The gap depends on the order: in r²SCAN+U and on the same k-points, another state, with a net moment of 3.0 μB per formula unit, has a gap that is 0.05 eV narrower.", "Occupations of the f shells' natural orbitals, out of 1 for each spin, with U = 1 eV on Np: Np, majority 1.00 × 3, 0.21, 0.19 × 2, 0.00 and minority 0.09, 0.08 × 2, 0.02 × 3, 0.00. These 5f orbitals are found without spin–orbit coupling, which would mix them, so the real states are combinations of them.", "The electrons with a U may settle in several states, and this is the lowest that a search found in this cell.", "Spin–orbit coupling changes the gap by at most a third, and on average narrows the direct gaps by under a third of the least one, so the bands are taken not to be inverted by it. Its band edges weren't searched for again with spin–orbit coupling, so its gap with that may be too wide."]}, "run_times": {"relaxation_and_ground_state": ["The learned potential PET-OMat, first guess at the structure, which DFT may not use (12 atoms): 10 s on 4 vCPUs (Intel Xeon).", "r²SCAN+U single point, 7 runs (spin-polarised): from 49 s (24 atoms, 6 k-points, light settings) to 3.7 min (12 atoms, 24 k-points) on 4 vCPUs (Intel Xeon), summing to 12 min.", "r²SCAN+U single point, 10 runs (spin-polarised): from 38 s (12 atoms, 48 k-points, light settings) to 3.8 min (24 atoms, 18 k-points, light settings) on 16 vCPUs (Intel Xeon), summing to 18 min.", "r²SCAN+U search for the lowest filling of the orbitals, 2 runs (spin-polarised, light settings): 46 s (24 atoms, 4 k-points) and 6.4 min (12 atoms, 6 k-points) on 4 vCPUs (Intel Xeon).", "r²SCAN+U relaxation, 3 runs (spin-polarised): from 3.6 min (12 atoms, 72 k-points, 2 steps) to 6.4 min (12 atoms, 36 k-points, 11 steps) on 16 vCPUs (Intel Xeon), summing to 15 min.", "r²SCAN+U single point with band energies, 3 runs (24 atoms, spin-polarised): from 93 s (18 k-points, bands at 12 k-points) to 4.6 min (36 k-points, bands at 75 k-points) on 16 vCPUs, summing to 8.6 min.", "r²SCAN+U+SOC single point with band energies (24 atoms, 18 k-points, bands at 12 k-points): 13 min on 32 vCPUs (Intel Xeon).", "Together these used 19 vCPU-hours."]}}